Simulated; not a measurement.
{"formula": "TiCl2", "space_group": "P-3m1", "property": "relaxed structure and ground state", "method": {"name": "LAK", "program": "VASP 6.6.1", "in_general": "The crystal is relaxed with density functional theory in VASP, a plane-wave PAW code, using LAK, a meta-GGA functional, with spin. DFT starts from a learned potential's guess (PET-MAD or PET-OMat) where that lies near the starting structure, and from the starting structure too where the guess goes far. A few collinear magnetic orders are tried wherever a moment survives, and the relaxation keeps the starting symmetry unless such an order lowers it. All this is at 0 K, for perfectly ordered crystals, without zero-point energy, spin–orbit coupling, a Hubbard U or long-range dispersion forces. VASP gives the energies, forces and stresses, and our own optimiser moves the atoms and the cell, with the stress corrected for the finite cutoff."}, "caution": "Some of these results are doubtful; see the notes after them.", "structure": {"cell": {"a": 3.726, "c": 5.808}, "sites": [["Ti", "1a", 0, 0, 0], ["Cl", "2d", "1/3", "2/3", 0.2404]], "relaxed_in": "LAK", "starting_structure": "a calculated one from the Materials Project", "before_relaxation": {"space_group": "P-3m1", "cell": {"a": 3.527, "c": 6.824}, "sites": [["Ti", "1a", 0, 0, 0], ["Cl", "2d", "1/3", "2/3", 0.2195]]}}, "values": {"volume_Å3_per_atom": 23.28, "density_g_per_cm3": 2.82, "formation_energy_eV_per_atom": -1.901, "band_gap_eV": 1.1, "least_direct_gap_eV": 1.24, "magnetic_order": "antiferromagnetic", "net_spin_moment_μB_per_formula_unit": 0.0, "largest_atomic_spin_moment_μB": 1.51}, "measured": ["Measured at an unlisted temperature: a = 3.561 Å and c = 5.875 Å (Wyckoff, Crystal Structures, volume 1, 1963; COD 9009121). The relaxed volume is 8.2% larger. Only the cell is compared, since that entry's coordinates are uncertain."], "notes_on_the_results": {"notes": ["Relaxed TiCl₂: space group P-3m1, 3 atoms in the primitive cell, 23.28 Å³ per atom, 2.82 g/cm³", "Neighbours: Ti has 6 Cl at 2.56 Å [TiCl₆ octahedron, angles 87 to 93°]. Cl has 3 Ti at 2.56 Å. The shortest Ti–Ti distance is 3.73 Å.", "The strongest bonds, judged by their lengths, form layers, and the shortest contact between those is Cl–Cl at 3.70 Å.", "DFT ends in this structure both from the starting structure and from a learned potential's guess.", "Formation energy: −1.901 eV per atom, from ω-Ti (space group P6/mmm, ferrimagnetic in LAK, unlike the real metal; LAK puts this form 16 meV per atom lower than hcp Ti) and Cl₂ molecules.", "Magnetism: undecided, since the states that were compared may fill their orbitals differently. The results here are for the one that ends lowest, which is antiferromagnetic, with no net moment. Spins are opposed in 2/3 of the Ti–Ti pairs at 3.73 Å. The spins form alternating (100) layers, 3.2 Å apart. The moments within atomic spheres, whose radii are about 0.4 of each atom's shortest bond and so grow with it, are Ti ±1.51 μB.", "This is the lowest state found from 11 collinear starts. On the structure relaxed from parallel spins, rougher runs with fewer k-points give the states these energies in meV per Ti, by the share of Ti–Ti pairs that are opposed: this order (2/3 at 3.77 Å, none at 5.76 Å and 2/3 at 6.52 Å), −28; 2/3 at 3.77 Å, all at 5.76 Å and 2/3 at 6.52 Å, −27; 2/3 at 3.77 Å, none at 5.76 Å and 1/3 at 6.52 Å, −24; 2/3 at 3.77 Å, all at 5.76 Å and 1/3 at 6.52 Å, −24; parallel, 0. With each relaxed and with the full k-points, this state lies 31 meV per Ti below parallel spins. The list leaves out further states, from +0.2 up.", "This order drops a symmetry axis through the Ti ions, whose partly filled d level can then take a filling of its orbitals that parallel spins may have missed. So its difference from parallel spins may not be a coupling of the spins and isn't counted as one, and the order is in doubt.", "This order strains the crystal by up to 0.2%, which is averaged out in the structure above.", "Band gap (LAK): 1.10 eV, indirect. The least direct gap is 1.24 eV. That is in the zone of the magnetic cell, which is twice as large as the crystal's primitive cell and folds its bands."], "on_the_method": {"caveats": ["This order drops a symmetry axis through the Ti ions, whose partly filled d level can then take a filling of its orbitals that parallel spins may have missed. So its difference from parallel spins may not be a coupling of the spins and isn't counted as one, and the order is in doubt."]}}, "run_times": {"this_calculation": ["VASP, LAK single point, 17 runs: from 42 s (3 atoms, 108 k-points, spin-polarised, light settings) to 26 min (6 atoms, 128 k-points, spin-polarised, light settings) on 4 vCPUs, summing to 95 min.", "The learned potential PET-OMat, finite-difference Hessian to precondition DFT's relaxation, 8 runs: from 7 s (3 atoms) to 12 s (6 atoms) on 4 vCPUs, summing to 78 s.", "VASP, LAK relaxation, 6 runs (3 atoms, spin-polarised): from 1.9 min (100 k-points, 3 steps) to 62 min (144 k-points, 10 steps) on 4 vCPUs (AMD EPYC), summing to 1.8 h.", "VASP, LAK relaxation, 2 runs (6 atoms, spin-polarised): 4.4 min (144 k-points, 3 steps) and 5.0 min (48 k-points, 5 steps) on 16 vCPUs (AMD EPYC).", "VASP, LAK relaxation, with its SCF unconverged, 2 runs (3 atoms, spin-polarised): 36 min (75 k-points) and 43 min (144 k-points) on 4 vCPUs (AMD EPYC).", "VASP, check of an input that wasn't run, unfinished, 2 runs: 2 to 3 s each on 4 vCPUs (AMD EPYC).", "VASP, LAK single point with band energies (6 atoms, 144 k-points, bands at 194 k-points, spin-polarised): 7.1 min on 16 vCPUs (Intel Xeon).", "Together these used 23 vCPU-hours."]}}